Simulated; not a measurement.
{"formula": "MnIr2", "space_group": "Cm", "property": "surface energy and work function", "of": {"face": "(2 0 -1)", "terminations": ["3 Ir, with Mn2Ir at 2.15 Å beneath it as cut", "Mn2Ir, with 3 Ir at 2.15 Å beneath it as cut"]}, "method": {"name": "r²SCAN on a slab", "program": "dft", "known_error": "In our r²SCAN tests on four faces of Fe and Ni, work functions were 0.25 to 1.0 eV too low, and Fe's mean surface energy matched measurement; other magnets' are untested."}, "notes": ["Those differ slightly, which adds to the error of any difference between the runs, and can by itself fail a check.", "The slab was started in the crystal's magnetic order, and no other was tried at the face.", "The surface stress is rough: in our test on one face of a metal, it went from 0.8 to 1.9 N/m with the mesh and the thickness.", "The moments are sizes, for each element's outermost atoms, however deep those lie. Each is within a sphere whose radius is about 0.4 of its atom's shortest bond, so a change in that bond at the face changes the value by that alone.", "The cut breaks 30.8 Mn–Ir (2.64 to 2.72 Å) and 15.4 Ir–Ir (2.66 to 2.72 Å) bonds per nm², for the two new faces together.", "The slab's two sides differ, so its energy and stress are their means, and any pair of numbers is in the order of the terminations.", "The slab is bare and stoichiometric. A learned potential (PET-OMat) chose its cut and starting positions, from which r²SCAN relaxed it, with its middle held. A reconstruction may have been missed, and no other thickness was tried.", "The values leave out spin–orbit coupling.", "The remaining notes are on the crystal's structure and ground state.", "r²SCAN can give a metal moments that are too large, or that the real one lacks, and can choose the wrong order.", "r²SCAN's large moments on Mn made several metals' volumes over 5% too large in our tests."], "caution": "The crystal's structure or ground state is in some doubt; see the notes after the results.", "values": {"mean_surface_energy_J_per_m2": 2.19, "work_function_eV": [5.42, 4.96], "mean_tensile_surface_stress_averaged_over_directions_N_per_m": 3.6, "outer_atoms_move_out_from_slab_middle_A": [{"Ir": -0.07}, {"Mn": 0.05, "Ir": -0.07}], "moment_within_spheres_of_topmost_atoms_μB": [{"Mn": 3.6}, {"Mn": 3.96}], "their_moment_within_spheres_in_the_crystal_μB": [{"Mn": 3.65}, {"Mn": 3.65}]}, "structure": {"cell": {"a": 9.834, "b": 2.737, "c": 6.424, "beta": 103.56}, "sites": [["Mn", "2a", 0, 0, 0], ["Mn", "2a", 0.3246, 0, 0.6611], ["Ir", "2a", 0.0494, 0, 0.6126], ["Ir", "2a", 0.3836, 0, 0.2775], ["Ir", "2a", 0.6603, 0, 0.3284], ["Ir", "2a", 0.7216, 0, 0.9413]], "relaxed_in": "r²SCAN", "starting_structure": "a calculated one from the Alexandria database", "slab": {"atoms": 36, "thickness_A": 12.9, "surface_cell": {"a": 5.47, "b": 7.25, "gamma": 78.9}}}, "ground_state": {"method": "r²SCAN", "program": "dft", "energy_above_hull_meV_per_atom": 46, "magnetic_order": "antiferromagnetic"}, "notes_on_the_results": {"notes": ["Another cut of this face gives 2.22 J/m², as the mean of its two sides.", "The remaining notes are on the crystal's structure and ground state.", "In its magnetic order, a distortion strains the crystal by up to 0.4% and shifts atoms by up to 0.03 Å, which is averaged out in the structure that is given."]}, "run_times": {"this_property": ["The learned potential PET-OMat, first guess at the structure, which DFT may not use (12 atoms): 11 s on 4 vCPUs (AMD EPYC).", "The learned potential PET-OMat, screening and relaxations of candidate slabs, 3 runs (at most 96 atoms): from 49 s (1 face) to 5.0 min (14 faces) on 16 vCPUs (AMD EPYC), summing to 7.7 min.", "r²SCAN relaxation in a fixed cell (36 atoms, 35 k-points, spin-polarised, cell with vacuum, 6 steps): 6 s on one H100 GPU.", "r²SCAN relaxation in a fixed cell, 2 runs (spin-polarised, cell with vacuum, 5 steps): 99 s (36 atoms, 35 k-points) and 2.2 min (24 atoms, 56 k-points) on 16 vCPUs (Intel Xeon).", "r²SCAN single point (36 atoms, 80 k-points, spin-polarised, cell with vacuum): 3.7 min on 16 vCPUs (Intel Xeon).", "r²SCAN single point, 3 runs (spin-polarised): from 6 s (24 atoms, 110 k-points, cell with vacuum) to 7 s (12 atoms, 1,280 k-points) on one H100 GPU, summing to 20 s.", "r²SCAN single point (36 atoms, 80 k-points, spin-polarised, cell with vacuum): 17 min on 16 vCPUs (Intel Xeon 6975P-C).", "r²SCAN relaxation in a fixed cell, 3 runs (spin-polarised, cell with vacuum, 5 steps): from 94 s (24 atoms, 56 k-points) to 3.9 min (36 atoms, 42 k-points) on 16 vCPUs, summing to 8.2 min.", "r²SCAN single point, 4 runs (spin-polarised): from 1.9 min (24 atoms, 110 k-points, cell with vacuum) to 3.6 min (36 atoms, 90 k-points, cell with vacuum) on 16 vCPUs (Intel Xeon), summing to 10 min.", "Together these used 14 vCPU-hours and 26 s of an H100.", "These runs were for 6 cuts of its faces together."]}}